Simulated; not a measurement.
{"formula": "Ca2ZrSi4O12", "space_group": "P2_1/m", "property": "band gap under pressure", "method": {"name": "r²SCAN, from cells of slightly less and more volume with the shape and atoms relaxed, at 0 K", "program": "dft", "known_error": "In our tests of r²SCAN on nine mostly stiff crystals without moments, the gap's dE/d ln V was on average 1.0 eV from the measured one and its dE/dP 7 meV per GPa, though a soft crystal's error per GPa can be many times that."}, "notes": ["The remaining notes are on the crystal's structure and ground state.", "The gap in r²SCAN is typically 20 to 30% too narrow, by our tests."], "caution": "Some of these results are doubtful; see the notes after them.", "structure": {"cell": {"a": 5.329, "b": 13.697, "c": 7.416, "beta": 109.05}, "sites": [["Ca", "2a", 0, 0, 0], ["Ca", "2e", 0.1673, 0.25, 0.3132], ["Zr", "2c", 0, 0, 0.5], ["Si", "4f", 0.4315, 0.6401, 0.8846], ["Si", "4f", 0.4338, 0.6381, 0.3199], ["O", "2e", 0.6301, 0.25, 0.6309], ["O", "2e", 0.6943, 0.25, 0.1917], ["O", "4f", 0.209, 0.5667, 0.3437], ["O", "4f", 0.2147, 0.5636, 0.7586], ["O", "4f", 0.2655, 0.1193, 0.5448], ["O", "4f", 0.2744, 0.1327, 0.1201], ["O", "4f", 0.402, 0.6266, 0.0952]], "relaxed_in": "r²SCAN", "starting_structure": "a calculated one from the Materials Project"}, "values": {"gap_slope_with_pressure_meV_per_GPa": null, "gap_slope_with_log_volume_eV": null, "least_direct_gap_slope_with_log_volume_eV": null, "hydrostatic_bulk_modulus_GPa": 91.2}, "ground_state": {"method": "r²SCAN", "program": "dft", "energy_above_hull_meV_per_atom": 12, "band_gap_eV": 5.62, "magnetic_order": "none"}, "notes_on_the_results": {"notes": ["With 2% less and more volume (steps of 0.02 in ln V), and the shape and atoms relaxed, the pressure changes by +1.85 and −1.80 GPa, which is a bulk modulus of 91.2 GPa. Each 1% of volume changes a by 0.44%, b by 0.20% and c by 0.35%, and the angles too.", "The r²SCAN gap changes by +66 meV when squeezed and by −80 meV when stretched. Those make no single slope. The squeezed side alone gives a dE/d ln V of −3.28 eV and the stretched side −4.02, and neither counts as a result.", "The least direct gap changes by +56 meV when squeezed and by −92 meV when stretched. Those make no single slope. The squeezed side alone gives a dE/d ln V of −2.80 eV and the stretched side −4.60, and neither counts as a result."]}, "run_times": {"this_property": ["r²SCAN relaxation in a fixed cell, 9 runs (38 atoms, 80 k-points): from 36 s (3 steps) to 63 s (6 steps) on 16 vCPUs (AMD EPYC), summing to 7.5 min.", "r²SCAN single point with band energies, 3 runs (38 atoms, 20 k-points, bands at 30 k-points): 18 s each on 16 vCPUs (AMD EPYC), summing to 54 s.", "Together these used 2.2 vCPU-hours."]}}